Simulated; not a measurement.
{"formula": "NdCu9Al2", "space_group": "I4_1/amd", "property": "optical response and colour of a metal", "method": {"name": "r²SCAN", "program": "our DFT code", "known_error": "In our tests on 21 metals, its reflectance near 633 nm missed the measured one by 4 percentage points in the median, but by 19 to 28 in copper, TiN and AuAl₂, and in an earlier test by 38 in VN."}, "notes": ["The spectrum is that of independent particles, without local fields or spin–orbit coupling. The free electrons' damping isn't calculated, but taken as 0.1 eV. The transitions between bands are smeared by 0.1 eV, and their lifetimes, which would smooth peaks and dips, are left out.", "A reflectance is a flat surface's at normal incidence, and the colour is that of its mirror reflection in daylight. They and ε are means over polarisations. The film is free-standing and has that mean ε, and the sunlight is AM1.5G. The sphere is far smaller than the wavelength, and a value for a range is a mean over photon energy.", "r²SCAN puts the filled d bands of Cu too high, so any transitions from them begin too low, in a true metal by some tenths of an eV. The 4f electrons of Nd are held in the core, so every transition from or to them is missing.", "The lowest plasmon is taken as the first energy at which ε₁ rises through zero with an ε₂ under 2, or under 5 if that zero is sharp. The strongest peak of energy loss can lie far higher. Over 8 eV ε₁ often grazes zero, so the plasmon can be many eV wide, and another zero could have counted. Its energy hasn't been tested against measurement.", "The remaining notes are on the crystal's structure and ground state.", "Nd is calculated as trivalent, with its 4f electrons held in the core, so their moment and levels are left out. Its PAW file is pslibrary's, regenerated with an added f projector that was set by agreement with VASP."], "structure": {"origin_choice": 2, "cell": {"a": 10.058, "c": 6.582}, "sites": [["Nd", "4a", 0, 0.75, 0.125], ["Cu", "4b", 0, 0.25, 0.375], ["Cu", "32i", 0.1234, 0.0414, 0.1834], ["Al", "8d", 0, 0, 0.5]], "relaxed_in": "r²SCAN", "starting_structure": "a calculated one from the Materials Project"}, "values": {"unscreened_plasma_energy_of_free_electrons_eV": 4.34, "polarisation_of_plasmon_and_onset": "none, as they are those of the mean ε", "lowest_plasmon_eV": 12.68, "interband_onset_eV": null, "reflectance_percent": {"450 nm": 56, "550 nm": 60, "633 nm": 73, "650 nm": 75}, "permittivity_at_633_nm": {"ε1": -12, "ε2": 9.3}, "interband_ε2": {"0.5 eV": 176, "0.75 eV": 72, "1 eV": 43, "1.25 eV": 22, "1.5 eV": 13, "2 eV": 8.9, "3 eV": 8.4, "5 eV": 6.4}, "plasmonic_quality_−ε1/ε2_at_633_nm": 1.3, "colour_CIELAB": {"L*": 83, "a*": 6, "b*": 6, "C*": 8}, "sunlight_absorbed_by_an_opaque_piece_percent": 25, "daylight_through_a_10_nm_film_percent": 37, "width_of_hyperbolic_range_eV": 0.0, "absorption_of_a_small_sphere_in_water_um2_per_um3": {"400 to 700 nm": 24, "700 to 1350 nm": 2.5}, "mean_interband_ε2_from_800_to_2500_nm": 53}, "ground_state": {"method": "r²SCAN", "program": "our DFT code", "energy_above_hull_meV_per_atom": 17, "magnetic_order_without_4f_moments": "none"}, "notes_on_the_results": {"notes": ["With the transitions between bands, the lowest plasmon lies at 12.68 eV, where the mean ε₁ rises through zero and ε₂, with the free electrons' part, is 1.2.", "The mean ε₂ of the transitions between bands is already over 1 at 0.3 eV, the lowest energy that is looked at, so no onset is given. A clear window, in which it stays under 1 just above the plasmon, is looked for only where the plasmon lies under 5 eV.", "At 633 nm, depending on the polarisation, it reflects 76% across c and 68% along c, a contrast of 8 points.", "The absorption of a small sphere of it in water has no strong, clear peak between 0.5 and 5 eV, but rises to 81 μm² per μm³ by 5 eV. The sphere's plasmon needs ε₁ near −3.5 and a small ε₂."]}, "run_times": {"this_property": ["Our DFT code, r²SCAN single point with independent-particle optics (24 atoms, 180 k-points, 90-point k-mesh for the optics, 305 bands, k·p interpolation between the k-points): 4.6 min on 4 vCPUs (Intel Xeon)."]}}